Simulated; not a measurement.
{"formula": "K3Zn2MnF9", "space_group": "P4/mmm", "property": "effective masses", "method": {"name": "r²SCAN+U without spin–orbit coupling or phonons, as the bare bands' conductivity masses, averaged over each edge's carriers at 300 K", "program": "The DFT code and BoltzTraP2 26.3.1"}, "notes": ["A carrier's mass is the harmonic mean over directions.", "The distance to the next band is the least at one k-point, among the states within 0.1 eV of the edge.", "The moments are held in their order, which a real crystal may have lost at 300 K. Another order, even of nearly the same energy, can halve or double a heavy mass.", "Values are capped at 50 mₑ. A heavier mass is only rough, and the interpolation's noise can make it far too light.", "These masses can depend strongly on the U, and with the same U two codes differed by a quarter in one of our tests. Real carriers in such a crystal may hop as small polarons, which are left out.", "The remaining notes are on the crystal's structure and ground state.", "In our tests on five chlorides and bromides, the gap in r²SCAN with a U was up to 1.5 eV too narrow. We have tested no fluoride, whose gap may be several eV too narrow.", "r²SCAN+U can choose the wrong magnetic order, or give one to a crystal that really has none."], "caution": "Some of these results are doubtful; see the notes after them.", "values": {"electron_mass_mₑ": 0.55, "electron_masses_by_direction_mₑ": {"in the ab plane": 0.5, "along c": 0.67}, "electron_density_of_states_mass_mₑ": 0.54, "effective_density_of_conduction_states_at_300_K_per_cm3": 1e+19, "distance_to_the_next_conduction_band_of_its_spin_eV": 1.07, "hole_mass_mₑ": 5.4, "hole_masses_by_direction_mₑ": {"in the ab plane": 3.6, "along c": "over 50"}, "hole_density_of_states_mass_mₑ": 7.9, "effective_density_of_valence_states_at_300_K_per_cm3": 5.6e+20, "distance_to_the_next_valence_band_of_its_spin_eV": 0.23}, "structure": {"cell": {"a": 4.103, "c": 12.265}, "sites": [["K", "1a", 0, 0, 0], ["K", "2g", 0, 0, 0.3257], ["Zn", "2h", 0.5, 0.5, 0.1633], ["Mn", "1d", 0.5, 0.5, 0.5], ["F", "1c", 0.5, 0.5, 0], ["F", "2e", 0, 0.5, 0.5], ["F", "2h", 0.5, 0.5, 0.3258], ["F", "4i", 0, 0.5, 0.1633]], "relaxed_in": "r²SCAN+U (U = 1.7 eV on Mn)", "starting_structure": "a calculated one, made by putting other elements into a structure from the Materials Project or the Crystallography Open Database and relaxing it with the learned potential PET-OMat"}, "ground_state": {"method": "r²SCAN+U", "program": "dft", "energy_above_hull_meV_per_atom": 3, "magnetic_order": "antiferromagnetic"}, "notes_on_the_results": {"notes": ["Holes: 3.60 mₑ in the ab plane and over 100000 along c, with a harmonic mean of 5.40. Their density-of-states mass, with all bands and valleys, is 7.92 mₑ. At the edge's own wavevector, the next band of its spin lies 0.33 eV lower. Among the states within 0.1 eV of the edge, that vertical distance falls to about 0.23 eV.", "The magnetic cell is twice as large as the crystal's primitive cell. That folds the bands, so the next band can be the same one, brought from another wavevector."], "on_the_method": {"known_error": "We have no test on magnets or on bands as narrow as its holes', whose masses depend strongly on the functional and the U, and whose real carriers often hop as small polarons."}}, "run_times": {"this_property": ["r²SCAN+U single point with band energies, 6 runs (30 atoms, 100 k-points, spin-polarised): from 35 s (bands at 1 k-point) to 5.9 min (bands at 320 k-points) on 16 vCPUs (Intel Xeon), summing to 11 min.", "BoltzTraP2, band interpolation and Boltzmann transport (30 atoms, 6 bands, 181 irreducible k-points): 4 s on 4 vCPUs (AMD EPYC).", "Together these used 2.9 vCPU-hours."]}}